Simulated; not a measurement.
{"formula": "Bi2Sn3S8", "space_group": "C2/m", "property": "refractive index and optical absorption", "method": {"name": "r²SCAN+rVV10 by independent particles, moved to HSE06's gap, without excitons, local fields, phonons or spin–orbit coupling", "program": "dft", "known_error": "In our tests on 54 crystals with direct gaps over 1.2 eV, it missed the refractive index measured below the gap by 3% on average, while Abbe numbers were about a quarter too high, and absorption near the edge was often only half the measured."}, "notes": ["If p, d or f levels of Bi form a band edge, spin–orbit coupling mixes them, which can brighten a weak or forbidden transition, though not one that parity forbids, and can shrink the spread between polarisations.", "Coordinates of k are in the reciprocal axes of the conventional cell.", "The remaining notes are on the crystal's structure and ground state.", "Without spin–orbit coupling, the gap in r²SCAN+rVV10 of a compound of Pb, Bi or Po can be far wider than the real one, as it is in PbTe and Bi₂Te₃."], "caution": "Some of these results are doubtful; see the notes after them.", "values": {"refractive_index_at_long_wavelengths": 3.21, "electronic_permittivity": 10.3, "refractive_index_at_589_nm": 3.5, "refractive_index_at_589_nm_by_polarisation": {"nearly perpendicular to the ab plane": 3.27, "along b": 3.47, "at 5° from a": 3.78}, "birefringence_at_long_wavelengths": 0.598, "birefringence_at_589_nm": 0.502, "abbe_number": null, "onset_of_direct_absorption_at_1_per_μm_eV": 1.06, "onset_above_band_gap_eV": 0.53, "onset_of_direct_absorption_at_10_per_μm_eV": 1.7, "direct_absorption_at_589_nm_per_μm": 13, "efficiency_of_an_ideal_solar_cell_0.5_μm_thick_by_direct_absorption_percent": 10.9}, "structure": {"cell": {"a": 14.189, "b": 7.396, "c": 6.879, "beta": 109.14}, "sites": [["Bi", "4i", 0.2465, 0, 0.8342], ["Sn", "2a", 0, 0, 0], ["Sn", "4h", 0, 0.2629, 0.5], ["S", "4i", 0.1079, 0, 0.4242], ["S", "4i", 0.3973, 0, 0.593], ["S", "8j", 0.1205, 0.2501, 0.8791]], "relaxed_in": "r²SCAN+rVV10", "starting_structure": "a calculated one from the Alexandria database"}, "ground_state": {"method": "r²SCAN+rVV10", "program": "dft", "energy_above_hull_meV_per_atom": 114, "magnetic_order": "none"}, "notes_on_the_results": {"notes": ["Every transition is moved up by 0.45 eV, which makes the least direct gap 1.00 eV, as in HSE06. The band gap in HSE06 is 0.53 eV, and without phonons nothing is absorbed between the two.", "The transition across r²SCAN+rVV10's least direct gap, at a point near k = (0.4, 0.03, −0.28), is weak: its Kane energy 2|p|²/m is 0.02 eV, as a mean over polarisations. The first transition at that point whose mean Kane energy is 1 eV or more lies 2.60 eV higher.", "Some polarisation reaches 1 per μm at 1.03 eV, and at 1.47 eV all of them do, a spread of 0.43 eV. The first polarisation lies at 39° from c and the last at 17° from a, 88° apart.", "Up to 8 eV, the mean ε₂, smoothed by 0.1 eV, has peaks of 5.3 at 2.3 eV and 13 at 4.5 eV.", "Light of 589 nm lies above the direct gap, so the index there is the real part of a complex one, which we haven't tested and which can change fast with the wavelength. The mean index rises by 0.0697 from 656 to 486 nm, for an Abbe number of 35.9, which doesn't count, since the crystal absorbs at or near those wavelengths.", "Sunlight (AM1.5G) offers 65.8 mA/cm² above the band gap of 0.53 eV, of which a film 500 nm thick on a mirror, with no reflection at its front, absorbs 45.8 by direct transitions. With only the radiative loss of a perfect absorber with that gap, a film's efficiency would be 10.9%. With so indirect a gap a real film also absorbs with a phonon's help, as silicon does, and could be far more efficient.", "Spin–orbit coupling, which is left out, narrows the least direct gap by 0.13 eV, and may move the onsets by as much.", "The onsets share the error of HSE06's gap. In our tests on 27 semiconductors to which it gave under 1 eV, HSE06 missed the measured gap by 0.2 eV on average."]}, "run_times": {"this_property": ["HSE06 single point with band energies (13 atoms, 48 k-points, bands at 5 k-points): 31 s on 16 vCPUs (AMD EPYC).", "r²SCAN+rVV10 single point with independent-particle optics (13 atoms, 100 k-points, 122 bands, k·p interpolation between the k-points): 19 s on 16 vCPUs (AMD EPYC).", "r²SCAN+rVV10 single point with independent-particle optics (13 atoms, 100 k-points, 1 k-point for the optics, 21 empty bands): 14 s on 16 vCPUs (AMD EPYC).", "Together these used 17 vCPU-minutes."]}}